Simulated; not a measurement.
{"formula": "Cs2FeTiS4", "space_group": "Fddd", "property": "electric field gradients and quadrupole couplings", "method": {"name": "r²SCAN+rVV10", "program": "dft", "known_error": "In our tests on 74 crystals, none a known magnet or with a U, 83 quadrupole couplings lay typically 10% from the measured ones, but small ones can be far off, and in four salts with nearly degenerate d orbitals Fe's Mössbauer splittings were mostly 1.6 to 3 times too large."}, "notes": ["The gradients are for atoms at rest. Vzz is the tensor's principal value of largest size. A coupling is the size of eQVzz/h, for the isotope's tabulated quadrupole moment Q (Stone, IAEA, INDC(NDS)-0833, 2021).", "The gradients are those of the magnetic state, whose order, uneven filling of the orbitals or slight distortion can give a site a gradient or an asymmetry that the structure's symmetry forbids. Where it makes a site's atoms differ, the largest is given. An NQR line leaves out the hyperfine field of that order, which would split it.", "The remaining notes are on the crystal's structure and ground state.", "r²SCAN's large moments can open a gap in a chalcogenide or pnictide of Fe, Co or Ni that is really a metal, as FeSe is, though a real gap may also be over twice as wide.", "r²SCAN+rVV10 can choose the wrong magnetic order, or give one to a crystal that really has none.", "r²SCAN puts the magnetic metals Cr, Fe and Co too low in energy beside many of their compounds, so this crystal's energy above the hull may be too high."], "caution": "Some of these results are doubtful; see the notes after them.", "values": {"sites": {"Cs": {"Vzz_1e21_V_per_m2": 4.04, "asymmetry": 0.97, "isotope": "133Cs", "quadrupole_coupling_size_MHz": 0.335, "highest_NQR_line_MHz": 0.064}, "Fe": {"Vzz_1e21_V_per_m2": -15.6, "asymmetry": 0.16}, "Ti": {"Vzz_1e21_V_per_m2": -2.76, "asymmetry": 0.47, "Vzz_axis": "along a", "isotope": "49Ti", "quadrupole_coupling_size_MHz": 16.5, "highest_NQR_line_MHz": 3.45}, "S": {"Vzz_1e21_V_per_m2": 2.39, "asymmetry": 0.71, "isotope": "33S", "quadrupole_coupling_size_MHz": 4.01, "highest_NQR_line_MHz": 2.17}}}, "structure": {"origin_choice": 2, "cell": {"a": 5.586, "b": 14.033, "c": 24.469}, "sites": [["Cs", "16g", 0.125, 0.125, 0.3005], ["Fe", "8a", 0.125, 0.125, 0.125], ["Ti", "8b", 0.125, 0.125, 0.625], ["S", "32h", 0.1226, 0.2815, 0.8239]], "relaxed_in": "r²SCAN+rVV10", "starting_structure": "a guess, made by putting other elements into another crystal's structure, and relaxing or resizing it with learned potentials"}, "ground_state": {"method": "r²SCAN+rVV10", "program": "dft", "energy_above_hull_meV_per_atom": 2, "magnetic_order": "antiferromagnetic"}, "notes_on_the_results": {"notes": ["Where the asymmetry is near 1, Vzz's sign and axis say little."]}, "run_times": {"this_property": ["r²SCAN+rVV10 single point with electric field gradients (16 atoms, 80 k-points, spin-polarised): 74 s on 16 vCPUs (Intel Xeon)."]}}